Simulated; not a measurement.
{"formula": "LaSb", "space_group": "P4/mmm", "property": "optical response and colour of a metal", "method": {"name": "r²SCAN+rVV10", "program": "dft", "known_error": "In our tests on 21 metals, its reflectance near 633 nm missed the measured one by 4 percentage points in the median, but by 19 to 28 in copper, TiN and AuAl₂, and in an earlier test by 38 in VN."}, "notes": ["The spectrum is that of independent particles, without local fields or spin–orbit coupling. The free electrons' damping isn't calculated, but taken as 0.1 eV. The transitions between bands are smeared by 0.1 eV, and their lifetimes, which would smooth peaks and dips, are left out.", "A reflectance is a flat surface's at normal incidence, and the colour is that of its mirror reflection in daylight. They and ε are means over polarisations. The film is free-standing and has that mean ε, and the sunlight is AM1.5G. The sphere is far smaller than the wavelength, and a value for a range is a mean over photon energy. The dip is the lowest clear local minimum from 390 to 750 nm, and its place is only rough.", "r²SCAN+rVV10 misplaces the f levels of La, so the transitions from or to them are unreliable.", "The lowest plasmon is taken as the first energy at which ε₁ rises through zero with an ε₂ under 2, or under 5 if that zero is sharp. The strongest peak of energy loss can lie far higher. Over 8 eV ε₁ often grazes zero, so the plasmon can be many eV wide, and another zero could have counted. Its energy hasn't been tested against measurement."], "structure": {"cell": {"a": 4.174, "c": 3.442}, "sites": [["La", "1a", 0, 0, 0], ["Sb", "1d", 0.5, 0.5, 0.5]], "relaxed_in": "r²SCAN+rVV10", "starting_structure": "a calculated one from the Materials Project"}, "values": {"unscreened_plasma_energy_of_free_electrons_eV": 3.58, "least_unscreened_plasma_energy_over_polarisations_eV": 2.33, "polarisation_of_plasmon_and_onset": "along c", "lowest_plasmon_eV": 9.94, "interband_onset_eV": null, "reflectance_percent": {"450 nm": 50, "550 nm": 48, "633 nm": 51, "650 nm": 52}, "permittivity_at_633_nm": {"ε1": 9.7, "ε2": 16}, "dip_in_reflectance": {"wavelength_nm": 510, "reflectance_percent": 47}, "interband_ε2": {"0.5 eV": 35, "0.75 eV": 25, "1 eV": 23, "1.25 eV": 12, "1.5 eV": 13, "2 eV": 16, "3 eV": 19, "5 eV": 8.3}, "colour_CIELAB": {"L*": 75, "a*": 4, "b*": -1, "C*": 4}, "sunlight_absorbed_by_an_opaque_piece_percent": 49, "daylight_through_a_10_nm_film_percent": 26, "width_of_hyperbolic_range_eV": 0.27, "absorption_of_a_small_sphere_in_water_um2_per_um3": {"400 to 700 nm": 11, "700 to 1350 nm": 3.4}, "mean_interband_ε2_from_800_to_2500_nm": 20}, "ground_state": {"method": "r²SCAN+rVV10", "program": "dft", "energy_above_hull_meV_per_atom": 285, "magnetic_order": "none"}, "notes_on_the_results": {"notes": ["The free electrons' plasma energy is 3.58 eV (2.3 across c and 5.2 along c). The plasmon is given for light polarised along c, where the crystal conducts best. That polarisation's ε₁ first rises through zero at 2.29 eV, but with an ε₂ of 16 that is too damped to count as a plasmon. The lowest zero that is sharp, or has little loss, is the plasmon at 9.94 eV.", "Up to 8 eV, the mean ε₂ of the transitions between bands has a local peak of 19 at 2.8 eV. For light polarised along c, the ε₂ of the transitions between bands is already over 1 at 0.3 eV, the lowest energy that is looked at, so no onset is given. A clear window, in which it stays under 1 just above the plasmon, is looked for only where the plasmon lies under 5 eV.", "At 633 nm, by axis, ε is 18 + 16i across c and −7.4 + 14i along c. Depending on the polarisation, it reflects 47% across c and 61% along c, a contrast of 14 points.", "The absorption of a small sphere of it in water has no strong, clear peak between 0.5 and 5 eV, but rises to 63 μm² per μm³ by 5 eV. The sphere's plasmon needs ε₁ near −3.5 and a small ε₂.", "From 1.08 eV to 1.35 eV the crystal is hyperbolic: ε₁ is negative for one polarisation and positive for another, and in both larger in size than ε₂. The loss matters least at 1.20 eV, where ε is 16 + 7.8i across c and −34 + 24i along c. Its lower end is set by the negative ε₁, and just beyond it ε is −44 + 46i along c. Its upper end is set by the negative ε₁, and just beyond it ε is −17 + 17i along c.", "The remaining notes are on the crystal's structure and ground state.", "The crystal lies 285 meV per atom above another structure of this formula, a measured one (COD 1537613) in space group Fm-3m."]}, "run_times": {"this_property": ["r²SCAN+rVV10 single point with independent-particle optics (2 atoms, 1,008 k-points, 29 empty bands): 5.4 min on 4 vCPUs (AMD EPYC)."]}}